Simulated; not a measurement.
{"formula": "LiAc2RuO6", "space_group": "C2/m", "property": "effective masses", "method": {"name": "r²SCAN without spin–orbit coupling or phonons, as the bare bands' conductivity masses, averaged over each edge's carriers at 300 K", "program": "The DFT code and BoltzTraP2 26.3.1"}, "notes": ["A carrier's mass is the harmonic mean over directions.", "The distance to the next band is the least at one k-point, among the states within 0.1 eV of the edge.", "The masses are averaged over magnetic domains.", "Spin–orbit coupling on its heavy atoms can change the masses markedly.", "The moments are held in their order, which a real crystal may have lost at 300 K. Another order, even of nearly the same energy, can halve or double a heavy mass.", "The remaining notes are on the crystal's structure and ground state.", "The magnetic orders were compared without spin–orbit coupling, which is strong on Ru, and can change which is lowest.", "r²SCAN can choose the wrong magnetic order, or give one to a crystal that really has none."], "caution": "Some of these results are doubtful; see the notes after them.", "values": {"electron_mass_mₑ": 1.8, "electron_masses_by_direction_mₑ": {"at 9° from the normal to the bc plane": 1.3, "at 9° from c": 2.2, "along b": 2.3}, "electron_density_of_states_mass_mₑ": 1.9, "effective_density_of_conduction_states_at_300_K_per_cm3": 6.5e+19, "distance_to_the_next_conduction_band_of_its_spin_eV": 0.31, "hole_mass_mₑ": 4.0, "hole_masses_by_direction_mₑ": {"at 4° from the normal to the bc plane": 2.7, "along b": 5.3, "at 4° from c": 5.3}, "hole_density_of_states_mass_mₑ": 5.2, "effective_density_of_valence_states_at_300_K_per_cm3": 3e+20, "distance_to_the_next_valence_band_of_its_spin_eV": 0.01}, "structure": {"cell": {"a": 9.756, "b": 5.602, "c": 5.689, "beta": 125.55}, "sites": [["Li", "2a", 0, 0, 0], ["Ac", "4i", 0.2506, 0, 0.7481], ["Ru", "2d", 0, 0.5, 0.5], ["O", "4i", 0.2582, 0, 0.201], ["O", "8j", 0.0303, 0.2565, 0.2896]], "relaxed_in": "r²SCAN", "starting_structure": "a calculated one from the Alexandria database"}, "ground_state": {"method": "r²SCAN", "program": "dft", "energy_above_hull_meV_per_atom": 0, "magnetic_order": "antiferromagnetic"}, "notes_on_the_results": {"notes": ["The gap of these bands, 1.25 eV, is well under HSE06's, 2.55, so their edges may be other states than the real ones, or have other shapes.", "The magnetic cell is twice as large as the crystal's primitive cell. That folds the bands, so the next band can be the same one, brought from another wavevector.", "The remaining notes are on the crystal's structure and ground state.", "Without a U, the gap in r²SCAN of a compound with moments on an open d shell can be several times too narrow."], "on_the_method": {"known_error": "We have no test on magnets or on bands as narrow as its holes', whose masses depend strongly on the functional, and whose real carriers often hop as small polarons."}}, "run_times": {"this_property": ["r²SCAN single point with band energies, 5 runs (20 atoms, 150 k-points, spin-polarised): from 99 s (bands at 110 k-points) to 2.7 min (bands at 264 k-points) on 16 vCPUs (Intel Xeon), summing to 11 min.", "BoltzTraP2, band interpolation and Boltzmann transport (20 atoms, 12 bands, 627 irreducible k-points): 10 s on 4 vCPUs (Intel Xeon).", "Together these used 3.0 vCPU-hours."]}}